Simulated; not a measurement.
{"formula": "Sc4CoTe", "space_group": "P2_1/m", "property": "a calculation that gave no result", "of": {"calculation": "the spins' linear response", "settings": {"transition": "Néel", "functional": "r2SCAN"}}, "method": {"name": "the spins' linear response, for the crystal as relaxed in r²SCAN", "program": "dft"}, "caution": "The crystal's structure or ground state is in some doubt; see the notes after the results.", "structure": {"cell": {"a": 5.546, "b": 6.063, "c": 8.085, "beta": 109.8}, "sites": [["Sc", "2e", 0.1594, 0.25, 0.0958], ["Sc", "2e", 0.7105, 0.25, 0.6199], ["Sc", "4f", 0.3095, 0.5007, 0.8077], ["Co", "2e", 0.6991, 0.25, 0.9257], ["Te", "2e", 0.1496, 0.25, 0.4582]], "relaxed_in": "r²SCAN", "starting_structure": "a calculated one from the Alexandria database"}, "ground_state": {"method": "r²SCAN", "program": "dft", "energy_above_hull_meV_per_atom": 61, "magnetic_order": "antiferromagnetic", "kind_of_order_is_decided_in_this_method": false}, "notes_on_the_results": {"notes": ["The calculation in r²SCAN gave no ordering temperature. The response couldn't be completed, as happens where a moment dies on the finer mesh or the state is unstable, so there are no values.", "The remaining notes are on the crystal's structure and ground state.", "The magnetic order is undecided, since the lowest states are too close to rank with confidence. Only some starts reach its moments, and DFT often gives such a metal moments that the real one lacks, so this one's may not be real."]}, "run_times": {"this_calculation": ["r²SCAN single point (12 atoms, 60 k-points, spin-polarised, light settings): 53 s on 4 vCPUs (Intel Xeon).", "r²SCAN single point with exchange couplings, stopped by an error (12 atoms, 384 k-points, spin-polarised): 12 min on 16 vCPUs (AMD EPYC).", "Together these used 3.4 vCPU-hours."]}}